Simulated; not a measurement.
{"formula": "MnSbSe4", "space_group": "P2/m", "property": "magnetic ground state among collinear orders", "method": {"name": "r²SCAN+rVV10", "program": "dft", "known_error": "On metals of V to Ni other than oxides and halides in our tests, it told rightly whether a magnet has a net moment or is an antiferromagnet in 82 of 96, made strong magnets' net moments 14% too large on average, and gave moments to 13 of 22 that have no magnetic order. Its competing phases and elements may have used any of our builds. Put on one zero, their energies agreed within 0.13 meV per atom in nine of ten, but about one magnetic run in fifty ended in another state."}, "notes": ["The moments are spins alone, and a site's is that within a sphere whose radius is about 0.4 of its atom's shortest bond.", "A label such as Se1 counts that element's sites, in the structure's order.", "The values with spin–orbit coupling rest on a further run, with no atom moved and the spins started along c. All the others leave it out.", "The polarisation is averaged over about 0.1 eV.", "Moments that are too large can reverse the polarisation's sign, as they do in iron.", "In our tests, without rVV10, r²SCAN made most magnetic metals' net moments too large, a few by over half. A weak moment can be several times too large, and even a large one may not be real.", "Without a U, r²SCAN+rVV10 can turn an insulating sulfide or selenide with moments into a metal, as r²SCAN did GaV₄S₈ in our tests, though most such metals had no gap in HSE06 either."], "caution": "Some of these results are doubtful; see the notes after them.", "structure": {"cell": {"a": 5.903, "b": 3.71, "c": 6.495, "beta": 91.31}, "sites": [["Mn", "1a", 0, 0, 0], ["Sb", "1f", 0, 0.5, 0.5], ["Se", "2m", 0.262, 0, 0.3093], ["Se", "2n", 0.2426, 0.5, 0.8593]], "relaxed_in": "r²SCAN+rVV10", "starting_structure": "a calculated one from the Alexandria database"}, "values": {"magnetic_order": "ferromagnetic", "kind_of_order_is_decided_in_this_method": true, "net_moment_μB_per_formula_unit": 2.72, "magnetisation_T": 0.22, "site_moments_μB": {"Mn": 3.31, "Se1": -0.11, "Se2": -0.15}, "spin_polarisation_at_fermi_level_percent": 0, "with_spin_orbit": {"sizes_of_spin_moments_μB": {"Mn": 3.31}, "net_spin_moment_μB_per_formula_unit": 2.77}, "without_it_on_the_same_k_points": {"sizes_of_spin_moments_μB": {"Mn": 3.31}, "net_spin_moment_μB_per_formula_unit": 2.76}, "list_of_orders": [{"order": "parallel spins", "energy_meV_per_magnetic_atom": 0}, {"order": "spins opposed in none of the Mn–Mn pairs at 3.71 Å, half at 5.90 Å and none at 6.50 Å", "energy_meV_per_magnetic_atom": 16.3}, {"order": "spins opposed in none of the Mn–Mn pairs at 3.71 Å, all at 5.90 Å and none at 6.50 Å", "energy_meV_per_magnetic_atom": 21}, {"order": "spins opposed in none of the Mn–Mn pairs at 3.71 Å, none at 5.90 Å and all at 6.50 Å", "energy_meV_per_magnetic_atom": 62}, {"order": "spins opposed in all of the Mn–Mn pairs at 3.71 Å, all at 5.90 Å and all at 6.50 Å", "energy_meV_per_magnetic_atom": 79}]}, "ground_state": {"method": "r²SCAN+rVV10", "program": "dft", "energy_above_hull_meV_per_atom": 37}, "notes_on_the_results": {"notes": ["By their coarse meshes of k-points, the list's energies can be several meV off.", "This is the lowest state found from 14 collinear starts. The list's distances and energies, per Mn, are from rougher runs with fewer k-points, on the structure relaxed from parallel spins. With the two compared states relaxed and with the full k-points, the best other state of short period (spins opposed in none of the pairs at 3.71 Å, all at 5.90 Å and none at 6.50 Å) lies 25 meV per Mn higher. An order that turns over less often, as with two layers up and two down, or unevenly, as with one spin in four, lies closer to parallel spins, at +13.4 meV per Mn with the full k-points, but isn't counted as the best other state. The list leaves out further states, from +79 up."]}}